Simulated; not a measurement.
{"formula": "Cs2NaScF6", "space_group": "Fm-3m", "property": "relaxed structure and formation energy", "method": {"name": "r²SCAN", "program": "dft", "known_error": "On oxides and halides in our tests, it missed measured formation enthalpies by 0.07 eV per atom and volumes by 1% on average. Its competing phases and elements may have used any of our builds. Put on one zero, their energies agreed within 0.13 meV per atom in nine of ten, but about one magnetic run in fifty ended in another state."}, "notes": ["A learned potential took the relaxation's first steps, and DFT finished it. No distortion of lower symmetry was looked for, except any that an order of spins or orbitals brings, so the crystal may be unstable against one.", "The hull is built from a list of measured and predicted phases of these elements, in the same method. Most of those were relaxed by a learned potential and then loosely by DFT, which in a few left the potential's cell as it was.", "In our tests the cohesive energies of 22 transition metals missed by 0.4 eV per atom on average, and a compound carries its elements' errors in proportion.", "The formation energy is relative to bcc Cs, bcc Na, hcp Sc (ferromagnetic in r²SCAN, unlike the real metal; the moments lower that metal by about 40 meV per Sc atom) and F₂ molecules.", "Our list of phases has no other structure of this formula, so none was compared.", "The gap of a halide in r²SCAN is typically 25 to 35% too narrow, by our tests."], "structure": {"cell": {"a": 8.823}, "sites": [["Cs", "8c", 0.25, 0.25, 0.25], ["Na", "4a", 0, 0, 0], ["Sc", "4b", 0.5, 0.5, 0.5], ["F", "24e", 0.2697, 0, 0]], "relaxed_in": "r²SCAN", "before_relaxation": {"source": "a calculated one from the Materials Project", "space_group": "Fm-3m", "cell": {"a": 8.993}, "sites": [["Cs", "8c", 0.25, 0.25, 0.25], ["Na", "4a", 0, 0, 0], ["Sc", "4b", 0.5, 0.5, 0.5], ["F", "24e", 0.2714, 0, 0]]}}, "values": {"formation_energy_eV_per_atom": -3.586, "energy_above_hull_meV_per_atom": 0, "cohesive_energy_eV_per_atom": 4.76, "band_gap_eV": 7.68, "gap_is_direct": true, "least_direct_gap_eV": 7.68, "density_g_per_cm3": 4.33, "volume_Å3_per_atom": 17.17, "magnetic_order": "none", "dimensions_of_bonding": 3, "is_polar": false, "nearest_neighbours_Å": {"Sc–F": 2.03, "Na–F": 2.38, "Cs–F": 3.12}, "neighbours": {"Cs": "12 F at 3.12 Å [CsF₁₂ cuboctahedron]", "Na": "6 F at 2.38 Å [NaF₆ octahedron]", "Sc": "6 F at 2.03 Å [ScF₆ octahedron]", "F": "1 Sc at 2.03 Å, 1 Na at 2.38 Å and 4 Cs at 3.12 Å"}, "shortest_distances_of_other_pairs_Å": {"Cs–Na": 3.82, "Cs–Sc": 3.82}, "lowest_mixture_of_other_formulas": [{"formula": "Cs2ScF5", "space_group": "Pnma", "share_of_atoms": 0.8, "formation_energy_eV_per_atom": -3.702, "structure_is_by_analogy": true}, {"formula": "NaF", "space_group": "Fm-3m", "share_of_atoms": 0.2, "formation_energy_eV_per_atom": -2.951, "structure_is_from": "the Materials Project"}], "energy_above_that_mixture_meV_per_atom": -34}, "notes_on_the_results": {"notes": ["Through its 6 F, Na shares corners with 6 Sc. Through its 6 F, Sc shares corners with 6 Na. That count leaves out Cs.", "The relaxed crystal is itself among the listed phases, one from the Materials Project, and the Materials Project or the COD lists a sample in its space group.", "No moments survive from a start with parallel spins.", "The band gap is direct, at a point near k = (0.08, 0.08, 0). The valence bands are as high at a point near k = (0.24, 0.24, 0.05), to within 0.01 eV. Here k is in the reciprocal axes of the conventional cell."]}, "run_times": {"relaxation_and_ground_state": ["r²SCAN single point, 2 runs (10 atoms): 5 s (6×6×6 k-mesh) and 6 s (4×4×4 k-mesh, spin-polarised) on 4 vCPUs (AMD EPYC).", "r²SCAN relaxation (10 atoms, 4×4×4 k-mesh, 5 steps): 8 s on 4 vCPUs (Intel Xeon).", "r²SCAN single point with band energies, 2 runs (10 atoms, 4×4×4 k-mesh): 5 s (bands at 33 k-points) and 6 s (bands at 16 k-points) on 4 vCPUs.", "Together these used 2.0 vCPU-minutes."]}}